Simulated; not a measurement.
{"formula": "NH4MnPO4·H2O", "space_group": "Pmn2_1", "property": "magnetic ordering temperature, exchange couplings and magnons", "method": {"name": "r²SCAN+U+rVV10 (U = 1.7 eV on Mn) fit to collinear orders' energies, with a classical Monte Carlo", "program": "The DFT code and UppASD 6.0.2", "known_error": "On oxides and fluorides with a U it was mostly too low, and came within a quarter of the measured ordering temperature for 7 of 9 in our first test but only 1 of 11 in a second, where it gave 0.1 to 2 times the measured one, and it was far too high for a ferromagnetic iodide."}, "notes": ["These values belong to the calculated collinear order, which may well not be the real one, and another order would have others.", "The couplings are from the energies of collinear orders, with the relaxed crystal held. 16 runs were made, in cells of up to 56 atoms. The k-meshes have 18 to 36 points.", "The Curie–Weiss temperature is much rougher than an ordering temperature, and can have the wrong sign where couplings compete.", "A coupling's neighbours are the number of such pairs that an atom of its first site has, on average.", "With the same couplings, quantum spins S would have mean-field and Curie–Weiss temperatures (S + 1)/S times as large as these classical ones.", "With a U the couplings and magnons may still be too strong. Classical spins order too low, which can hide that in the temperature.", "The remaining notes are on the crystal's structure and ground state.", "In our tests on oxides of divalent Mn or Ni, the gap in r²SCAN with a U was mostly too narrow, by up to 1.8 eV.", "r²SCAN+U+rVV10 can choose the wrong magnetic order, or give one to a crystal that really has none."], "caution": "Some of these results are doubtful; see the notes after them.", "values": {"neel_temperature_K": 12, "mean_field_temperature_K": 34, "curie_weiss_temperature_K": -46, "model_keeps_the_order": true, "magnon_bandwidth_meV": 3.8, "fastest_magnon_speed_km_per_s": 1.4, "mean_spins_with_what_they_induce_μB": {"Mn": 5.0}, "chief_couplings": [{"pair": "Mn–Mn", "distance_Å": 3.76, "neighbours": 4, "spins": "opposed", "J_meV": -2.59}, {"pair": "Mn–Mn", "distance_Å": 4.83, "neighbours": 2, "spins": "parallel", "J_meV": -0.23}, {"pair": "Mn–Mn", "distance_Å": 5.7, "neighbours": 2, "spins": "parallel", "J_meV": -0.55}, {"pair": "Mn–Mn", "distance_Å": 7.47, "neighbours": 4, "spins": "parallel", "J_meV": 0.0}]}, "structure": {"cell": {"a": 5.701, "b": 8.806, "c": 4.826}, "sites": [["N", "2a", 0, 0.0271, 0], ["H", "2a", 0, 0.9576, 0.1754], ["H", "2a", 0, 0.9623, 0.8184], ["H", "4b", 0.1358, 0.3013, 0.566], ["H", "4b", 0.1487, 0.0929, 1.004], ["Mn", "2a", 0, 0.4753, 0.1212], ["P", "2a", 0, 0.7005, 0.5533], ["O", "2a", 0, 0.2885, 0.4448], ["O", "2a", 0, 0.6689, 0.8628], ["O", "2a", 0, 0.8728, 0.501], ["O", "4b", 0.2164, 0.6263, 0.4087]], "relaxed_in": "r²SCAN+U+rVV10 (U = 1.7 eV on Mn)", "starting_structure": "a measured one, of the deuterated compound, from the Crystallography Open Database"}, "ground_state": {"method": "r²SCAN+U+rVV10", "program": "dft", "energy_above_hull_meV_per_atom": 0, "magnetic_order": "antiferromagnetic"}, "notes_on_the_results": {"notes": ["They are fitted to E = −Σ J e·e over pairs of unit vectors, so a positive J favours parallel spins. There are 5 couplings, out to 8.8 Å, which take in those of longer bonds. Of the couplings, 1 is too small to tell from none, and taken as none. The fit misses the energies by 0.00 meV per spin, where those energies span 10 meV per spin.", "All of one atom's couplings add up to: Mn +8.77 meV. In such a sum each counts as positive where it favours this order. In the model, parallel spins lie 10 meV per spin above this order, with the structure held.", "In the model this order is stable against every small turn, so no spiral, canting or other order lies lower.", "In one direction its order has next to no stiffness, since its layers or chains are hardly coupled or since couplings cancel, and a lone layer or chain of such spins never quite orders. So the Monte Carlo's figure is only an estimate: the temperature at which the order spreads across the finite sample that was simulated, or across one of its layers. Whether and where the real crystal orders would depend on its anisotropy and on quantum fluctuations, which are left out.", "The magnons are from linear spin-wave theory without anisotropy. The long waves' speed in the slowest direction couldn't be settled."]}, "run_times": {"this_property": ["r²SCAN+U+rVV10 single point, 15 runs (spin-polarised): from 11 s (28 atoms, 36 k-points) to 23 s (56 atoms, 24 k-points) on 16 vCPUs, summing to 4.3 min.", "r²SCAN+U+rVV10 single point (28 atoms, 36 k-points, spin-polarised): 20 s on 4 vCPUs (AMD EPYC).", "UppASD, classical Heisenberg Monte Carlo temperature scan with the model's ground state and spin waves (2 spins and 12 couplings per cell, supercells of some thousands of spins): 35 s on 16 vCPUs (AMD EPYC).", "Together these used 80 vCPU-minutes."]}}